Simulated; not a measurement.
{"formula": "K2PtNp3O12", "space_group": "R-3m", "property": "magnetic ground state among collinear orders", "method": {"name": "r²SCAN+U (U = 1 eV on Np)", "program": "dft", "known_error": "Our tests don't give its error for the magnetic order of a compound of Np or Pu, and it can choose the wrong order, or give one to a crystal that really has none."}, "notes": ["The moments are spins alone, and a site's is that within a sphere whose radius is about 0.4 of its atom's shortest bond.", "A label such as O1 counts that element's sites, in the structure's order.", "The values with spin–orbit coupling rest on a further run, with no atom moved and the spins started along c. All the others leave it out. A small change in an actinide's spin doesn't show that the coupling matters little.", "The moments on neptunium are the spins alone, without the orbital moment, which opposes the spin and is usually as large or larger. The real moments on neptunium, and their order, may be quite different, or they may vanish.", "With spin–orbit coupling a gap in r²SCAN+U is usually too narrow, so it needn't be nearer the real one than the gap without."], "caution": "Some of these results are doubtful; see the notes after them.", "structure": {"cell": {"a": 7.805, "c": 17.734}, "sites": [["K", "6c", 0, 0, 0.3498], ["Pt", "3a", 0, 0, 0], ["Np", "9d", 0.5, 0, 0.5], ["O", "18h", 0.1239, 0.8761, 0.9406], ["O", "18h", 0.1257, 0.8743, 0.1957]], "relaxed_in": "r²SCAN+U (U = 1 eV on Np)", "starting_structure": "a calculated one from the Alexandria database"}, "values": {"magnetic_order": "ferrimagnetic", "kind_of_order_is_decided_in_this_method": false, "net_moment_μB_per_formula_unit": 1.0, "magnetisation_T": 0.037, "site_moments_μB": {"Np": [1.02, -1.04], "O1": [0.05, -0.05], "O2": [0.0, -0.07]}, "with_spin_orbit": {"sizes_of_spin_moments_μB": {"Np": 0.96}, "net_spin_moment_μB_per_formula_unit": 0.95}, "without_it_on_the_same_k_points": {"sizes_of_spin_moments_μB": {"Np": 1.03}, "net_spin_moment_μB_per_formula_unit": 1.0}, "list_of_orders": [{"order": "the ground state's order (spins opposed in 2/3 of the Np–Np pairs at 3.90 Å, 2/3 at 6.33 Å and 2/3 at 6.76 Å)", "energy_meV_per_magnetic_atom": -7.8}, {"order": "spins opposed in 2/3 of the Np–Np pairs at 3.90 Å, 2/3 at 6.33 Å and 1/3 at 6.76 Å", "energy_meV_per_magnetic_atom": -7.4}, {"order": "spins opposed in 2/3 of the Np–Np pairs at 3.90 Å, 1/3 at 6.33 Å and 1/3 at 6.76 Å", "energy_meV_per_magnetic_atom": -7.2}, {"order": "spins opposed in 2/3 of the Np–Np pairs at 3.90 Å, 1/3 at 6.33 Å and 2/3 at 6.76 Å", "energy_meV_per_magnetic_atom": -7.2}, {"order": "parallel spins", "energy_meV_per_magnetic_atom": 0}]}, "ground_state": {"method": "r²SCAN+U", "program": "dft", "energy_above_hull_meV_per_atom": 75}, "notes_on_the_results": {"notes": ["By their coarse meshes of k-points, the list's energies can be several meV off.", "The magnetic order is undecided, since the lowest states are too close to rank with confidence. One of them has opposed spins and no net moment, and the values are for another. Spins are opposed in 2/3 of the Np–Np pairs at 3.90 Å.", "This is the lowest state found from seven collinear starts. The list's distances and energies, per Np, are from rougher runs with fewer k-points, on the structure relaxed from parallel spins. With the full k-points, and relaxed only where that promised a gain, this state lies 7.8 meV per Np below parallel spins. Relaxing this order promised next to no gain, so its structure is the one to which the parallel start relaxed. The gap depends on the order: in r²SCAN+U and on the same k-points, another state, with opposed spins and no net moment, has a gap that is 0.08 eV wider. The list leaves out further states, from +0.6 up.", "The electrons with a U may settle in several states, and this is the lowest that a search found in this cell."]}}